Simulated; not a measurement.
{"formula": "RbAuI2Cl2", "space_group": "P2_1/c", "property": "Bader charges", "method": {"name": "r²SCAN+rVV10, with Bader's analysis of the density", "program": "our DFT code", "known_error": "In our tests on over 100 crystals, our DFT code's and VASP's mean charges of an element differed by 0.01 e in the median, and by about 0.3 e at most, in perchlorates, where our DFT code's match a calculation with all the electrons."}, "notes": ["A Bader charge is not an oxidation state: in a salt it's usually smaller, and in an alloy it also counts how the atoms share the space.", "Our own script averages the atoms' charges, and gives any maximum of the density on a bond between two like atoms of a non-metal or metalloid to those atoms.", "The values leave out spin–orbit coupling.", "The remaining notes are on the crystal's structure and ground state.", "In our tests on compounds of Rh, Ir, Pd, Pt or Au with oxygen or a halogen, the gap in r²SCAN+rVV10 was typically 30 to 50% narrower than HSE06's, which may itself be too wide."], "values": {"mean_charges_e": {"Rb": 0.86, "Au": 0.48, "I": -0.21, "Cl": -0.46}, "mean_basin_volumes_Å3": {"Rb": 29.5, "Au": 25.2, "I": 45.5, "Cl": 33.5}}, "structure": {"cell": {"a": 8.376, "b": 6.583, "c": 10.561, "beta": 127.53}, "sites": [["Rb", "2a", 0, 0, 0], ["Au", "2d", 0.5, 0, 0.5], ["I", "4e", 0.1294, 0.0082, 0.4101], ["Cl", "4e", 0.4084, 0.743, 0.8086]], "relaxed_in": "r²SCAN+rVV10", "starting_structure": "a calculated one, made by putting other elements into a structure from the Materials Project or the Crystallography Open Database and relaxing it with the learned potential PET-OMat"}, "ground_state": {"method": "r²SCAN+rVV10", "program": "our DFT code", "energy_above_hull_meV_per_atom": 74, "magnetic_order": "none"}, "notes_on_the_results": {"notes": ["The basins leave out 8% of the cell, where the density is under 0.001 electrons per bohr³."]}, "run_times": {"this_property": ["Our DFT code, r²SCAN+rVV10 single point with Bader charges (12 atoms, 90 k-points): 25 s on 16 vCPUs (Intel Xeon)."]}}